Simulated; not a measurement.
{"formula": "Hf3NbZn8", "space_group": "R3m", "property": "Bader charges", "method": {"name": "r²SCAN, with Bader's analysis of the density", "program": "our DFT code", "known_error": "In our tests on over 100 crystals, our DFT code's and VASP's mean charges of an element differed by 0.01 e in the median, and by about 0.3 e at most, in perchlorates, where our DFT code's match a calculation with all the electrons."}, "notes": ["Sites are numbered by element in the order of the structure's list, and are given only where an element's atoms differ by 0.05 e or more.", "A Bader charge is not an oxidation state: in a salt it's usually smaller, and in an alloy it also counts how the atoms share the space.", "Our own script averages the atoms' charges, and gives any maximum of the density on a bond between two like atoms of a non-metal or metalloid to those atoms.", "Electrons between the atoms, as in an electride, count as an atom's unless the density has a maximum there.", "The values leave out spin–orbit coupling.", "The remaining notes are on the crystal's structure and ground state.", "r²SCAN can give a metal moments that are too large, or that the real one lacks, and can choose the wrong order."], "structure": {"cell": {"a": 5.105, "c": 25.142}, "sites": [["Hf", "3a", 0, 0, 0], ["Hf", "3a", 0, 0, 0.1263], ["Hf", "3a", 0, 0, 0.5038], ["Nb", "3a", 0, 0, 0.6285], ["Zn", "3a", 0, 0, 0.3141], ["Zn", "3a", 0, 0, 0.8146], ["Zn", "9b", 0.1674, 0.8326, 0.3972], ["Zn", "9b", 0.1666, 0.8334, 0.8984]], "relaxed_in": "r²SCAN", "starting_structure": "a calculated one, made by putting other elements into a structure from the Materials Project or the Crystallography Open Database and relaxing it with the learned potential PET-OMat"}, "values": {"mean_charges_e": {"Hf": 1.16, "Nb": 0.46, "Zn": -0.49}, "charges_of_unlike_sites_e": {"Hf1": 1.23, "Hf2": 1.1, "Hf3": 1.13, "Zn1": -0.44, "Zn2": -0.61, "Zn3": -0.51, "Zn4": -0.45}, "mean_basin_volumes_Å3": {"Hf": 16.3, "Nb": 18.4, "Zn": 15.2}}, "ground_state": {"method": "r²SCAN", "program": "our DFT code", "energy_above_hull_meV_per_atom": 9, "magnetic_order": "antiferromagnetic"}, "run_times": {"this_property": ["Our DFT code, r²SCAN single point with Bader charges (24 atoms, 256 k-points, spin-polarised): 3.7 min on 16 vCPUs (AMD EPYC)."]}}